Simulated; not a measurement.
{"formula": "Ca2MnIr3", "space_group": "R-3m", "property": "surface energy and work function", "of": {"face": "(0 1 -1 2)", "terminations": ["MnIr, with Ca at 0.92 Å beneath it as cut", "Ca, with 2 Ir at 0.95 Å beneath it as cut"]}, "method": {"name": "r²SCAN on a slab", "program": "dft", "known_error": "In our r²SCAN tests on four faces of Fe and Ni, work functions were 0.25 to 1.0 eV too low, and Fe's mean surface energy matched measurement; other magnets' are untested."}, "notes": ["The slab was started in the crystal's magnetic order, and no other was tried at the face.", "The surface stress is rough: in our test on one face of a metal, it went from 0.8 to 1.9 N/m with the mesh and the thickness.", "The moments are sizes, for each element's outermost atoms, however deep those lie. Each is within a sphere whose radius is about 0.4 of its atom's shortest bond, so a change in that bond at the face changes the value by that alone.", "The cut breaks 24.6 Ca–Ir (3.06 to 3.13 Å), 10.5 Ca–Mn (3.18 to 3.19 Å), 7.0 Ca–Ca (3.08 to 3.32 Å), 7.0 Ir–Ir (2.72 Å) and 7.0 Mn–Ir (2.61 Å) bonds per nm², for the two new faces together.", "The slab's two sides differ, so its energy and stress are their means, and any pair of numbers is in the order of the terminations.", "The slab is bare and stoichiometric. A learned potential (PET-OMat) chose its cut and starting positions, from which r²SCAN relaxed it, with its middle held. A reconstruction may have been missed, and no other thickness was tried.", "The values leave out spin–orbit coupling.", "The remaining notes are on the crystal's structure and ground state.", "r²SCAN can give a metal moments that are too large, or that the real one lacks, and can choose the wrong order."], "caution": "The crystal's structure or ground state is in some doubt; see the notes after the results.", "values": {"mean_surface_energy_J_per_m2": 1.52, "work_function_eV": [3.95, 2.66], "mean_tensile_surface_stress_averaged_over_directions_N_per_m": 1.6, "outer_atoms_move_out_from_slab_middle_A": [{"Mn": -0.06, "Ir": -0.27}, {"Ca": 0.04}], "moment_within_spheres_of_topmost_atoms_μB": [{"Mn": 4.0}, {"Mn": 3.59}], "their_moment_within_spheres_in_the_crystal_μB": [{"Mn": 3.61}, {"Mn": 3.61}]}, "structure": {"cell": {"a": 5.446, "c": 12.493}, "sites": [["Ca", "6c", 0, 0, 0.3769], ["Mn", "3a", 0, 0, 0], ["Ir", "9d", 0.5, 0, 0.5]], "relaxed_in": "r²SCAN", "starting_structure": "a calculated one from the Alexandria database", "slab": {"atoms": 24, "thickness_A": 15.0, "surface_cell": {"a": 5.22, "b": 5.46, "gamma": 90.0}}}, "ground_state": {"method": "r²SCAN", "program": "dft", "energy_above_hull_meV_per_atom": 0, "magnetic_order": "antiferromagnetic"}, "notes_on_the_results": {"notes": ["Another cut of this face gives 1.48 J/m².", "The remaining notes are on the crystal's structure and ground state.", "In its magnetic order, a distortion strains the crystal by up to 0.3%, which is averaged out in the structure that is given."]}, "run_times": {"this_property": ["The learned potential PET-OMat, first guess at the structure, which DFT may not use (12 atoms): 11 s on 4 vCPUs (AMD EPYC).", "The learned potential PET-OMat, screening and relaxations of candidate slabs, 3 runs (at most 96 atoms): from 58 s (1 face) to 3.5 min (12 faces) on 16 vCPUs (AMD EPYC), summing to 5.5 min.", "r²SCAN relaxation in a fixed cell, 6 runs (spin-polarised, cell with vacuum): from 91 s (24 atoms, 49 k-points, 5 steps) to 11 min (72 atoms, 20 k-points, 8 steps) on 16 vCPUs (AMD EPYC), summing to 33 min.", "r²SCAN single point, 11 runs (spin-polarised): from 49 s (12 atoms, 990 k-points) to 7.3 min (72 atoms, 35 k-points, cell with vacuum) on 16 vCPUs (AMD EPYC), summing to 26 min.", "Together these used 17 vCPU-hours.", "These runs were for 6 cuts of its faces together."]}}